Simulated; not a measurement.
{"material": "amorphous SiO₂/largely crystalline HfO₂ with an oxide layer of Hg", "family": "dipole layers between amorphous silica and largely crystalline hafnia", "design": {"dopant": "Hg", "codopant": null, "share": 50}, "added_cations_1e14_per_cm2": {"Hg": 7.26}, "method": "Learned potentials made this structure. NEP89 quenched the two films, and PET-MAD relaxed them, and then, with every mass set to 25 u, melted the middle of the stack at 5000 K, held it at 3200 K for 4.5 ps, cooled it to 1400 K in 9 ps and then to 100 K, and relaxed it. r²SCAN at 500 eV (PAW, Γ point, dipole correction) then relaxed it for up to 12 steps, towards 0.12 eV/Å. Atoms tagged 0 stayed where the potentials put them, and those tagged 2 moved as one body. The undoped stacks' and crystalline oxides' values were calculated beforehand in the DFT code, with the same PAW files. A threshold shift is the vacuum step of a blank, which is the same stack with a layer of HfO₂, less this stack's.", "check_against_measurements": "This method missed its check: for six elements, differences between mean shifts were 0.32 V off, where 0.25 was allowed and predicting no change gives 0.44. That supports a large change's direction, and not its size. The other quantities are unchecked. No measured shift was compared for Hg.", "limits": "There is no silicon channel, gate metal or fixed charge, and the layer was put at the interface by hand. The potentials have no explicit long-range electrostatics. PET-MAD's energies favour large dipoles more than r²SCAN's do, so it probably exaggerates differences between layers. The slab's free faces can set its gap. The melt's height is fixed by an assumed volume for each oxide, which the added thickness mostly repeats.", "note": "This is one small glass. Its step scatters from glass to glass by 0.6 to 1.2 V, depending on the layer, so only the mean of many is a prediction. A state's shares are as the DFT code divides it among the atoms, and another division would give other shares.", "zero_of_the_shifts": "The blank only adds HfO₂ to HfO₂, which should shift nothing, yet its vacuum step lies 0.26 ± 0.05 V from that of the stack with no layer, for an unknown cause. So the zero of these shifts is unsure by about that much, and those from the blank were mostly more negative than the measured ones.", "left_out_of_the_mean_because": "the gap was under 0.2 eV", "r2SCAN": {"vacuum_step_hafnia_less_silica_eV": -0.733, "slab_gap_eV": 0.022, "highest_filled_state_shares": {"O": 0.83, "Si": 0.01, "Hf": 0.03, "Hg": 0.13}, "lowest_empty_state_shares": {"O": 0.8, "Si": 0.01, "Hf": 0.03, "Hg": 0.16}, "threshold_shift_V": -0.816, "largest_force_left_eV_per_angstrom": 0.116, "dopants": {"Hg": {"effective_coordination_number": 2.39, "oxygen_bond_angstrom": 2.13, "share_of_its_oxygens_on_Si": 0.5, "share_of_its_oxygens_on_Hf": 0.56}}, "Si_O_Si_bridges": 43, "oxygens_on_one_Si": 10, "O_O_bonds": 0}, "structure_from_the_learned_potentials": {"cell_angstrom": [10.5, 10.5, 29.0], "elements": "O O Si O O O O O O O Si O O O Si Si O O Si Si O O Si Si O O Si O Si Si O Si Si Si Si Si O Si Si O Si O Si O O O O O Si O O O O O O Si O O O O O O O Si O O Si O O O O O Hf O O Hf O O O O O Hf Hf Hf O Hf O O O O Hf O O O Hf O O Hf Hf O O O O O O O Hf O O O Hf Hf Hf O O O O O O O O Hf O O O Hf Hf Hf O Hf O Hf O O Hf O O O O Hf Hf Hf O O Hg Hg Hg Hg O O O Hg O Hg Hg O Hg O O O", "tags": "0101110100101101000010010111110001110000000001010000111101111101111110002112122122111122222122111122112112122111211221212211211212222112112212211111111111111111", "positions_angstrom": [[8.918, 8.432, 8.313], [3.977, 6.964, 13.995], [9.775, 1.052, 7.079], [7.821, 9.918, 10.026], [0.028, 10.181, 10.466], [5.554, 0.138, 10.978], [4.837, 8.443, 7.911], [0.141, 8.694, 15.274], [6.283, 1.078, 8.527], [0.777, 1.049, 6.492], [9.081, 6.735, 11.933], [5.702, 6.305, 5.482], [0.967, 1.14, 13.204], [4.659, 6.632, 9.832], [7.134, 6.383, 6.355], [2.456, 1.754, 13.127], [3.78, 4.45, 5.228], [2.109, 9.531, 5.367], [1.842, 8.138, 6.208], [5.511, 2.351, 7.881], [9.965, 5.52, 11.37], [2.535, 3.349, 7.181], [4.111, 5.93, 5.878], [8.536, 3.224, 10.34], [6.579, 3.515, 7.658], [9.554, 7.101, 13.47], [0.307, 1.282, 9.989], [5.251, 4.74, 11.313], [0.432, 7.365, 14.334], [9.238, 9.166, 9.853], [4.159, 5.885, 7.502], [8.142, 3.76, 7.38], [2.794, 3.078, 8.75], [2.778, 2.168, 16.038], [3.921, 5.394, 10.633], [3.098, 7.466, 12.741], [8.94, 2.442, 6.78], [2.239, 0.499, 6.065], [9.228, 8.556, 6.722], [8.087, 7.658, 5.953], [5.133, 6.892, 8.345], [8.111, 5.044, 6.355], [3.501, 2.99, 5.917], [4.367, 2.756, 8.95], [4.866, 2.257, 6.407], [10.005, 2.529, 10.719], [2.849, 6.98, 5.559], [7.826, 4.045, 11.513], [3.508, 9.333, 8.24], [3.264, 0.193, 7.346], [6.653, 6.576, 7.897], [2.259, 8.384, 7.777], [9.305, 7.977, 10.919], [2.988, 6.222, 11.681], [3.306, 1.719, 14.542], [4.014, 10.153, 11.246], [0.204, 7.961, 6.265], [2.877, 4.459, 9.742], [7.541, 1.952, 10.403], [7.448, 6.449, 12.014], [3.839, 8.781, 12.11], [2.486, 3.313, 12.664], [8.663, 4.085, 8.891], [6.768, 0.618, 10.01], [3.412, 9.798, 9.77], [1.594, 7.782, 13.258], [6.664, 4.992, 12.127], [1.731, 1.997, 9.445], [3.673, 10.408, 18.15], [9.102, 10.183, 6.47], [2.8, 1.732, 5.134], [9.939, 0.973, 8.699], [10.35, 8.006, 23.439], [1.676, 2.725, 19.557], [1.521, 1.204, 16.381], [6.85, 2.758, 23.441], [1.623, 5.178, 20.293], [1.603, 4.052, 23.813], [3.35, 1.283, 22.052], [6.847, 2.493, 18.128], [10.349, 9.258, 21.855], [3.35, 2.757, 23.439], [8.63, 1.295, 18.237], [10.358, 9.17, 19.752], [8.586, 7.881, 20.017], [8.703, 6.389, 18.554], [8.6, 1.612, 23.866], [3.35, 6.534, 22.054], [6.851, 6.533, 22.053], [8.599, 9.301, 23.813], [8.601, 5.421, 22.341], [8.655, 5.109, 20.164], [10.351, 6.536, 22.05], [1.599, 1.61, 23.864], [10.489, 4.331, 16.204], [8.458, 0.934, 16.066], [8.572, 10.446, 20.177], [10.418, 3.648, 19.636], [3.35, 8.007, 23.441], [5.1, 1.611, 23.865], [1.597, 10.349, 20.212], [5.086, 6.361, 16.361], [10.35, 1.284, 22.053], [10.044, 10.303, 18.11], [8.671, 2.588, 19.908], [5.101, 6.861, 23.865], [5.16, 1.22, 18.448], [6.849, 9.256, 21.857], [10.349, 4.008, 21.859], [9.676, 3.552, 14.707], [6.949, 9.102, 19.651], [6.875, 3.771, 19.707], [6.852, 8.006, 23.44], [1.634, 7.884, 20.178], [8.865, 5.686, 16.528], [5.096, 4.052, 23.814], [8.597, 4.053, 23.815], [5.158, 7.974, 19.479], [6.85, 1.284, 22.054], [3.303, 5.283, 18.324], [8.603, 6.86, 23.866], [5.1, 0.171, 22.34], [2.88, 7.938, 17.917], [0.086, 5.194, 18.282], [3.35, 4.007, 21.856], [3.27, 3.838, 19.794], [5.098, 6.326, 18.357], [1.599, 0.171, 22.338], [6.854, 5.315, 18.377], [5.1, 5.421, 22.341], [5.1, 9.301, 23.814], [8.599, 0.172, 22.34], [6.85, 4.006, 21.858], [10.421, 7.659, 18.266], [3.302, 9.216, 19.686], [1.598, 9.302, 23.812], [7.402, 7.895, 17.79], [6.828, 10.492, 18.163], [3.35, 9.256, 21.856], [10.35, 2.757, 23.441], [1.609, 6.57, 18.738], [1.599, 5.422, 22.341], [1.599, 6.861, 23.866], [4.953, 2.669, 19.829], [8.949, 8.559, 16.476], [7.494, 5.188, 15.139], [0.863, 4.367, 12.203], [10.059, 1.225, 14.712], [6.256, 4.694, 13.661], [0.864, 6.079, 15.238], [5.142, 10.439, 20.224], [6.836, 10.245, 15.497], [5.103, 5.168, 20.211], [5.301, 8.262, 15.059], [1.782, 9.68, 16.909], [2.059, 3.684, 15.941], [3.434, 5.275, 15.471], [3.262, 0.844, 12.007], [4.031, 2.282, 17.06], [9.902, 2.859, 17.682]]}, "structure_after_r2SCAN": {"cell_angstrom": [10.5, 10.5, 29.0], "elements": "O O Si O O O O O O O Si O O O Si Si O O Si Si O O Si Si O O Si O Si Si O Si Si Si Si Si O Si Si O Si O Si O O O O O Si O O O O O O Si O O O O O O O Si O O Si O O O O O Hf O O Hf O O O O O Hf Hf Hf O Hf O O O O Hf O O O Hf O O Hf Hf O O O O O O O Hf O O O Hf Hf Hf O O O O O O O O Hf O O O Hf Hf Hf O Hf O Hf O O Hf O O O O Hf Hf Hf O O Hg Hg Hg Hg O O O Hg O Hg Hg O Hg O O O", "tags": "0101110100101101000010010111110001110000000001010000111101111101111110002112122122111122222122111122112112122111211221212211211212222112112212211111111111111111", "positions_angstrom": [[8.918, 8.432, 8.313], [4.015, 7.115, 13.954], [9.775, 1.052, 7.079], [7.903, 9.957, 10.012], [0.095, 10.174, 10.44], [5.651, 0.107, 10.945], [4.837, 8.443, 7.911], [0.297, 8.794, 15.022], [6.283, 1.078, 8.527], [0.777, 1.049, 6.492], [9.123, 6.723, 11.858], [5.702, 6.305, 5.482], [1.26, 1.246, 13.096], [4.702, 6.625, 9.839], [7.134, 6.383, 6.355], [2.744, 1.909, 12.993], [3.78, 4.45, 5.228], [2.109, 9.531, 5.367], [1.842, 8.138, 6.208], [5.511, 2.351, 7.881], [10.015, 5.519, 11.283], [2.535, 3.349, 7.181], [4.111, 5.93, 5.878], [8.588, 3.225, 10.333], [6.579, 3.515, 7.658], [9.615, 7.109, 13.38], [0.338, 1.275, 9.97], [5.311, 4.7, 11.266], [0.544, 7.427, 14.136], [9.29, 9.174, 9.822], [4.159, 5.885, 7.502], [8.142, 3.76, 7.38], [2.794, 3.078, 8.75], [3.11, 2.279, 15.851], [3.972, 5.374, 10.612], [3.171, 7.532, 12.646], [8.94, 2.442, 6.78], [2.239, 0.499, 6.065], [9.228, 8.556, 6.722], [8.087, 7.658, 5.953], [5.133, 6.892, 8.345], [8.111, 5.044, 6.355], [3.501, 2.99, 5.917], [4.367, 2.756, 8.95], [4.866, 2.257, 6.407], [10.051, 2.522, 10.718], [2.849, 6.98, 5.559], [7.898, 4.014, 11.546], [3.508, 9.333, 8.24], [3.264, 0.193, 7.346], [6.653, 6.576, 7.897], [2.259, 8.384, 7.777], [9.34, 7.983, 10.88], [3.083, 6.227, 11.671], [3.663, 1.86, 14.354], [4.107, 10.188, 11.176], [0.204, 7.961, 6.265], [2.891, 4.466, 9.737], [7.579, 1.971, 10.381], [7.495, 6.426, 11.958], [3.931, 8.847, 12.064], [2.661, 3.466, 12.573], [8.663, 4.085, 8.891], [6.833, 0.63, 9.977], [3.426, 9.82, 9.755], [1.635, 7.871, 13.014], [6.712, 4.97, 12.082], [1.755, 1.989, 9.447], [4.169, 10.419, 17.754], [9.102, 10.183, 6.47], [2.8, 1.732, 5.134], [9.939, 0.973, 8.699], [10.8, 8.045, 23.078], [2.122, 2.775, 19.254], [1.875, 1.267, 16.139], [7.3, 2.797, 23.08], [2.068, 5.236, 19.902], [2.053, 4.09, 23.452], [3.8, 1.322, 21.69], [7.267, 2.522, 17.791], [10.798, 9.296, 21.494], [3.8, 2.796, 23.078], [9.033, 1.32, 17.945], [10.742, 9.198, 19.383], [8.994, 7.922, 19.677], [9.117, 6.42, 18.255], [9.05, 1.651, 23.504], [3.8, 6.573, 21.692], [7.301, 6.572, 21.692], [9.048, 9.34, 23.452], [9.05, 5.46, 21.979], [9.123, 5.134, 19.815], [10.801, 6.574, 21.688], [2.049, 1.649, 23.502], [10.801, 4.391, 15.937], [8.768, 1.006, 15.759], [8.996, 10.476, 19.807], [10.847, 3.692, 19.318], [3.8, 8.046, 23.079], [5.55, 1.65, 23.504], [2.026, 10.362, 19.802], [5.574, 6.361, 16.011], [10.799, 1.323, 21.692], [10.446, 10.327, 17.745], [9.103, 2.612, 19.592], [5.551, 6.9, 23.504], [5.592, 1.279, 18.129], [7.299, 9.295, 21.496], [10.799, 4.047, 21.498], [9.899, 3.494, 14.441], [7.338, 9.14, 19.327], [7.307, 3.779, 19.39], [7.301, 8.045, 23.079], [2.118, 7.926, 19.808], [9.18, 5.663, 16.236], [5.546, 4.09, 23.453], [9.046, 4.092, 23.454], [5.53, 7.998, 19.167], [7.3, 1.323, 21.692], [3.77, 5.392, 17.956], [9.052, 6.899, 23.504], [5.55, 0.209, 21.979], [3.222, 8.048, 17.473], [0.519, 5.22, 17.912], [3.8, 4.046, 21.494], [3.736, 3.907, 19.418], [5.614, 6.363, 18.022], [2.049, 0.21, 21.977], [7.311, 5.294, 18.052], [5.55, 5.46, 21.98], [5.549, 9.34, 23.452], [9.048, 0.211, 21.979], [7.3, 4.045, 21.496], [10.812, 7.681, 17.939], [3.788, 9.242, 19.31], [2.048, 9.34, 23.45], [7.666, 7.851, 17.538], [7.259, 10.516, 17.824], [3.8, 9.294, 21.495], [10.8, 2.796, 23.08], [2.039, 6.618, 18.34], [2.049, 5.46, 21.98], [2.049, 6.9, 23.504], [5.397, 2.701, 19.524], [9.131, 8.637, 16.218], [7.682, 5.164, 14.992], [0.979, 4.448, 12.097], [10.334, 1.319, 14.502], [6.303, 4.685, 13.625], [1.06, 6.14, 14.983], [5.581, 10.476, 19.854], [7.066, 10.397, 15.119], [5.54, 5.205, 19.833], [5.537, 8.367, 14.824], [2.179, 9.753, 16.576], [2.361, 3.769, 15.706], [3.845, 5.251, 15.16], [3.429, 0.968, 11.858], [4.332, 2.436, 16.901], [10.305, 2.893, 17.364]]}, "run_times": ["melt and quench of 2 cells with the learned potential PET-MAD, 64 runs (160 atoms): 2,447 to 7,797 s each on 4 vCPUs (AMD EPYC, Intel Xeon).", "r²SCAN relaxation, 121 runs (160 atoms): 114 to 1,939 s each on 16 vCPUs (AMD EPYC, Intel Xeon).", "HSE06 single point, 3 runs (160 atoms): 553 to 1,151 s each on 16 vCPUs (AMD EPYC, Intel Xeon)."]}